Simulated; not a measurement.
{"formula": "MgCuSb", "space_group": "F-43m", "property": "plasma frequency and Fermi velocity", "method": {"name": "r²SCAN", "program": "The DFT code and BoltzTraP2 26.3.1", "known_error": "In our tests on 28 metals, its plasma frequencies missed the measured ones by 13% in the median and were mostly too high, most of all in the magnets Fe and FeSn, at 1.7 and 2.6 times the measured."}, "notes": ["BoltzTraP2 interpolated the bands from 120 irreducible k-points. The sums over the Fermi surface are at 300 K, without spin–orbit coupling. The plasma frequency is Drude's, unscreened. All electrons are taken to have one mean free path λ, which isn't calculated. Correlations that make electrons heavier are left out."], "values": {"plasma_frequency_eV": 2.27, "rms_fermi_velocity_1e5_m_per_s": 6.05, "resistivity_times_mean_free_path_1e-16_ohm_m2": 59.5}, "structure": {"cell": {"a": 6.186}, "sites": [["Mg", "4a", 0, 0, 0], ["Cu", "4c", 0.25, 0.25, 0.25], ["Sb", "4b", 0.5, 0.5, 0.5]], "relaxed_in": "r²SCAN", "starting_structure": "a measured one from the Crystallography Open Database"}, "ground_state": {"method": "r²SCAN", "program": "dft", "energy_above_hull_meV_per_atom": 0, "magnetic_order": "none"}, "run_times": {"this_property": ["r²SCAN single point with band energies, 3 runs (3 atoms, 9×9×9 k-mesh): from 4 s (bands at 56 k-points) to 17 s (bands at 320 k-points) on 4 vCPUs, summing to 25 s.", "BoltzTraP2, band interpolation and Boltzmann transport, 2 runs (3 atoms, 4 bands): 10 s (56 irreducible k-points) and 12 s (120 irreducible k-points) on 4 vCPUs (Intel Xeon).", "Together these used 3.1 vCPU-minutes."]}}